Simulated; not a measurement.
{"formula": "Hf4ZnIn2", "space_group": "Cmmm", "property": "Bader charges", "method": {"name": "r²SCAN, with Bader's analysis of an all-electron density by linearised augmented plane waves (LAPW), on the structure that was relaxed by PAW", "program": "The DFT code, after a first analysis in the DFT code", "known_error": "LAPW is used since a first analysis by PAW showed a very flat density between the atoms. There a small change of the density can create, remove or multiply the electrons outside the atoms, and the DFT code warns that even a small error or strain can change an atom's charge by over 1 e. We give no figure for LAPW's own error, and these values are for one functional, one volume and one k-mesh, and for its default basis. A larger basis can still change or remove a faint maximum."}, "notes": ["Sites are numbered by element in the order of the structure's list, and are given only where an element's atoms differ by 0.05 e or more.", "A Bader charge is not an oxidation state: in a salt it's usually smaller, and in an alloy it also counts how the atoms share the space.", "Our own script averages the atoms' charges, and gives any maximum of the density on a bond between two like atoms of a non-metal or metalloid to those atoms.", "Electrons between the atoms, as in an electride, count as an atom's unless the density has a maximum there.", "The values leave out spin–orbit coupling."], "values": {"mean_charges_e": {"Hf": 0.5, "Zn": -1.17, "In": -0.43}, "charges_of_unlike_sites_e": {"Hf1": 0.25, "Hf2": 0.76}, "mean_basin_volumes_Å3": {"Hf": 19.6, "Zn": 19.9, "In": 26.2}}, "structure": {"cell": {"a": 3.164, "b": 29.895, "c": 3.189}, "sites": [["Hf", "4i", 0, 0.1308, 0], ["Hf", "4j", 0, 0.4399, 0.5], ["Zn", "2a", 0, 0, 0], ["In", "4j", 0, 0.2935, 0.5]], "relaxed_in": "r²SCAN", "starting_structure": "a calculated one from the Alexandria database"}, "ground_state": {"method": "r²SCAN", "program": "dft", "energy_above_hull_meV_per_atom": 69, "magnetic_order": "none"}, "notes_on_the_results": {"notes": ["LAPW finds no maxima of the density that belong to no atom, but a small change of the density could create some.", "A run by PAW on the same build, with a cutoff of 700 eV, has no electrons outside the atoms, and the same charges within 0.01 e."]}, "run_times": {"this_property": ["r²SCAN single point with Bader charges (7 atoms, 960 k-points): 2.5 min on 4 vCPUs (Intel Xeon).", "r²SCAN all-electron LAPW single point with Bader charges (7 atoms, 960 k-points): 8.7 min on 4 vCPUs (Intel Xeon).", "r²SCAN single point with Bader charges (7 atoms, 960 k-points, 700 eV cutoff): 55 s on 4 vCPUs (Intel Xeon).", "Together these used 48 vCPU-minutes."]}}